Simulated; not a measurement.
{"formula": "SrEuNiWO6", "space_group": "F-43m", "property": "band gap", "method": {"name": "HSE06, without phonons or spin–orbit coupling, but for the values that name the coupling", "program": "our DFT code", "known_error": "In our tests on three rock-salt chalcogenides of divalent europium, HSE06's gap was 1 to 1.5 eV narrower than the measured one, and we have no test on its other compounds."}, "notes": ["Whether the gap is direct is judged in the zone of the magnetic cell, which is twice as large as the crystal's primitive cell and folds its bands.", "With divalent europium this gap depends on the code: VASP's is usually about 0.3 eV narrower than our DFT code's.", "HSE06 can hold up moments and open a false gap in a compound that is really a metal, as many with one d electron or a mixed valence are.", "That is with the moments along c, and is only an estimate, since a magnet's band edges may be other states in the two methods.", "The remaining notes are on the crystal's structure and ground state.", "r²SCAN can make the volume of a compound of divalent Eu 5% too small.", "r²SCAN puts europium's filled 4f states too high, so the real gap may be much wider than r²SCAN's.", "r²SCAN+U can choose the wrong magnetic order, or give one to a crystal that really has none."], "caution": "The crystal's structure or ground state is in some doubt; see the notes after the results.", "structure": {"cell": {"a": 7.888}, "sites": [["Sr", "4a", 0, 0, 0], ["Eu", "4b", 0.5, 0.5, 0.5], ["Ni", "4c", 0.25, 0.25, 0.25], ["W", "4d", 0.75, 0.75, 0.75], ["O", "24g", 0.5073, 0.25, 0.25]], "relaxed_in": "r²SCAN+U (U = 2.4 eV on Ni and 3 eV on W)", "starting_structure": "a calculated one from the Alexandria database"}, "values": {"band_gap_eV": 1.83, "gap_type": "indirect", "least_direct_gap_eV": 1.91, "band_gap_with_spin_orbit_eV": 1.64, "sizes_of_the_largest_moments_within_atomic_spheres_μB": {"Eu": 6.86, "Ni": 1.72}}, "ground_state": {"method": "r²SCAN+U", "program": "our DFT code", "energy_above_hull_meV_per_atom": 45, "band_gap_eV": 0.52, "band_gap_with_spin_orbit_eV": 0.33, "magnetic_order": "antiferromagnetic"}, "notes_on_the_results": {"notes": ["The gap with spin–orbit coupling is HSE06's, less the 0.19 eV that the coupling takes from the gap in r²SCAN+U on this structure.", "The remaining notes are on the crystal's structure and ground state.", "The lowest calculated mixture of competing phases rests on the fitted energy of Ni, with which that metal's compounds are usually off by 0.1 eV for each of its atoms, and seldom by over 0.3. Alloys and other metal-rich compounds of Ni are left out in r²SCAN+U, and one of them might lower the mixture.", "Going by its formulas, the lowest mixture of competing phases holds more trivalent Eu than the crystal does. r²SCAN binds that ion too weakly, and so puts the crystal too low against that mixture."]}, "run_times": {"this_property": ["Our DFT code, HSE06 single point with band energies (20 atoms, 32 k-points, bands at 1 k-point, spin-polarised): 65 s on 16 vCPUs (Intel Xeon)."]}}